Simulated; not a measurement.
{"formula": "GaAs", "space_group": "F-43m", "property": "lattice thermal conductivity", "of": {"temperature_K": 300}, "method": {"name": "the phonons' Boltzmann equation with three-phonon, four-phonon and isotope scattering, and wave-like tunnelling between branches, on forces from r²SCAN", "program": "The DFT code, phono3py 4.13 and FourPhonon 1.3, with our own scripts for the force constants", "known_error": "In our test of r²SCAN near 300 K on 44 crystals that are bonded in three dimensions, it lay typically 13% above single crystals' measured values and 50% above polycrystals', and one in ten was off by a factor of 2."}, "notes": ["The conductivity is a mean over directions, for the perfect lattice as it is at 0 K, whether or not that survives to this temperature.", "The force constants were fitted to the forces in 76 randomly displaced supercells, with Born charges found by perturbation theory with r²SCAN.", "The strongest bonds set the cubic forces' share, which says little of a loosely held atom.", "The carriers' medians are weighted by the heat that each mode carries, and that of the free path needn't be the product of the other two. These medians follow whichever modes still carry the heat, so more scattering can raise them.", "Branches are counted from the lowest at each wavevector.", "The phonons' mesh has 9,261 wavevectors, and a listed mode's share of the heat is that of all its equivalent wavevectors together. The modes nearest Γ also stand for the longer waves that the mesh misses, so their shares, and those of the lowest frequencies, depend on the mesh.", "The grains' walls are taken to scatter every phonon.", "Wavevectors q are in the reciprocal axes of the conventional cell."], "structure": {"cell": {"a": 5.666}, "sites": [["Ga", "4a", 0, 0, 0], ["As", "4c", 0.25, 0.25, 0.25]], "relaxed_in": "r²SCAN", "starting_structure": "a measured one from the Crystallography Open Database"}, "values": {"conductivity_W_per_m_K": 44, "isotopically_pure_conductivity_W_per_m_K": 45, "conductivity_in_100_nm_grains_W_per_m_K": 17, "lattice_thermal_diffusivity_mm2_per_s": 26, "isochoric_heat_capacity_MJ_per_m3_K": 1.69, "heat_carriers": {"median_free_path_nm": 180, "median_speed_km_per_s": 2.7, "median_lifetime_ps": 66, "percent_of_heat_capacity_that_carries_half_the_heat": 2.5}, "frequency_below_which_heat_is_carried_cm-1": {"50%": 62, "90%": 132}, "percent_of_heat_by_frequency_cm-1": {"0 to 20": 7, "20 to 40": 18, "40 to 60": 22, "60 to 80": 17, "80 to 100": 15, "100 to 120": 8, "120 to 140": 4, "140 to 160": 2, "160 to 180": 1, "180 to 200": 1, "over 200": 5}, "percent_of_heat_by_branch": {"1": 29, "2": 31, "3": 36, "4": 4, "5": 0, "6": 0}, "modes_that_carry_the_most_heat": [{"branch": 3, "at": "q = (2/21, 0, 0)", "equivalent_wavevectors": 6, "frequency_cm-1": 26, "speed_km_per_s": 4.7, "lifetime_ps": 800, "percent_of_heat": 4.0}, {"branch": 3, "at": "q = (1/21, 1/21, 1/21)", "equivalent_wavevectors": 8, "frequency_cm-1": 26, "speed_km_per_s": 5.4, "lifetime_ps": 330, "percent_of_heat": 3.1}, {"branch": 3, "at": "q = (1/7, 1/21, 1/21)", "equivalent_wavevectors": 24, "frequency_cm-1": 47, "speed_km_per_s": 5.0, "lifetime_ps": 160, "percent_of_heat": 2.8}, {"branch": 3, "at": "q = (2/21, 2/21, 0)", "equivalent_wavevectors": 12, "frequency_cm-1": 40, "speed_km_per_s": 4.9, "lifetime_ps": 230, "percent_of_heat": 2.1}, {"branch": 1, "at": "q = (2/21, 2/21, 0)", "equivalent_wavevectors": 12, "frequency_cm-1": 19, "speed_km_per_s": 2.4, "lifetime_ps": 850, "percent_of_heat": 1.8}, {"branch": 1, "at": "q = (1/7, 1/21, 1/21)", "equivalent_wavevectors": 24, "frequency_cm-1": 27, "speed_km_per_s": 3.0, "lifetime_ps": 260, "percent_of_heat": 1.6}, {"branch": 1, "at": "q = (5/21, 1/7, 1/21)", "equivalent_wavevectors": 48, "frequency_cm-1": 42, "speed_km_per_s": 2.5, "lifetime_ps": 210, "percent_of_heat": 1.6}, {"branch": 1, "at": "q = (1/21, 1/21, 1/21)", "equivalent_wavevectors": 8, "frequency_cm-1": 13, "speed_km_per_s": 2.7, "lifetime_ps": 620, "percent_of_heat": 1.4}], "heat_capacity_weighted_anharmonic_linewidth_percent_of_frequency": 0.48, "cubic_forces_at_classical_thermal_displacements_percent_of_harmonic": 17, "four_phonon_percent_of_heat_carrying_phonons_scattering": 10, "tunnelling_percent_of_conductivity": 0}, "measured": ["The measured thermal conductivity of the lattice is 45 W/(m K), at 300 K (quoted by Toher et al., arXiv:1407.7789, 2014).", "Defects scatter too, so a real sample's value tends to lie below a perfect crystal's.", "Measured: thermal conductivity 0.46 W/(cm K), or 46 W/(m K) (high resistivity).", "Measured: thermal conductivity 45 W/(m K) (300 K).", "Measured: thermal conductivity 0.46 W/(cm K) (300 K)."], "ground_state": {"method": "r²SCAN", "program": "dft", "energy_above_hull_meV_per_atom": 0, "magnetic_order": "none"}, "notes_on_the_results": {"notes": ["The conductivity would be 13% higher without four-phonon scattering, and 4% lower in the relaxation-time approximation.", "Our own correction for the longest sound waves, which phono3py's mesh samples poorly, gives 7% of the conductivity.", "A separate calculation of its harmonic spectrum, by frozen waves, found no imaginary mode at its own wavevectors.", "The remaining notes are on the crystal's structure and ground state.", "At its size, the gap in r²SCAN is typically 20 to 40% too narrow, by our tests, and can be under half the real one."]}, "run_times": {"this_property": ["Drawing of randomly displaced supercells: 1 s on 4 vCPUs (AMD EPYC).", "r²SCAN single point, 74 runs: from 9 s (16 atoms, 12 k-points) to 99 s (32 atoms, 12 k-points) on 4 vCPUs (AMD EPYC), summing to 45 min.", "r²SCAN single point, 6 runs: from 13 s (28 atoms, 18 k-points) to 22 s (30 atoms, 32 k-points) on 16 vCPUs, summing to 1.8 min.", "r²SCAN DFPT permittivity and Born charges with their ground state (2 atoms, 8×8×8 k-mesh, 10×10×10 k-mesh for the field's response in a reduced basis): 1.9 min on 4 vCPUs (Intel Xeon).", "phono3py and FourPhonon, phonon Boltzmann transport with three-phonon scattering and randomly sampled four-phonon processes, after a fit of force constants to given forces (2 atoms, 9,261 three-phonon q-points): 1.8 min on 16 vCPUs (AMD EPYC).", "Together these used 4.1 vCPU-hours."]}}